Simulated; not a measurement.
{"material": "bilayer AsI₃", "family": "bilayers of layered halides, oxides and other crystals", "design": {"layer": "AsI3"}, "joint": "bilayer AsI₃", "method": "Two layers in vacuum, at 0 K, with their atoms and lattice relaxed in r²SCAN+rVV10 (PAW, 500 eV, and 700 eV for the lattice). They are also pressed up to 1.2 Å closer and relaxed again, and the lower minimum is kept. Stiffnesses are those between the layers' centres of mass, with each plane of atoms free to move as a whole, and that for shear is the mean of two directions. The parted layers keep the joint's lattice. Where a crystal has two unlike gaps that alternate, only one is calculated. Band gaps are found on a k-mesh, where any spin–orbit shift is r²SCAN's, and any shift to HSE06 is interpolated from a mesh that may be coarser. Energies and forces have no spin–orbit coupling or dipole correction. No other stacking, magnetic order or charge-density wave is sought.", "check_against_measurements": {"summary": "The gap was compared with those of 43 bulk crystals (Crystallography Open Database), 36 of them with halogens outermost. On the 40 that gave a value it was 0.02 Å too wide on average, and 0.11 Å off in a change between two of them, against 1.0 Å for predicting none. Only three had gaps under 2 Å, which came out about 0.16 Å too narrow, and without them the error is 0.09 Å against 0.46. All but one had at most 8 atoms in a layer's cell, as only half of the list does. The comparison leaves out hydroxides, which are unchecked, and five layers with pnictogens outermost that had been compared earlier, one of which was 1.1 Å wider than its bulk crystal. The stiffnesses were compared with 13 crystals' each, nearly all from a bulk crystal's elastic constants or vibrations, which needn't be a bilayer's. A change in the shear stiffness was off by a factor of 2.3, against 2.7 for predicting none, and one in the normal stiffness by a factor of 2.6, which is no better than predicting none. Without that same pnictogen the factors are 1.5 and 1.9. The work of separation is unchecked.", "properties": {"gap between the layers": {"bar": "met", "least_change_taken_as_resolved": "0.35 Å"}}, "failed": {"normal stiffness": "an error in a change of 0.96 in the logarithm, against a bar of 0.25 and 0.88 for predicting no change"}}, "start": "The layers began as they lie in a library's structure of the crystal, in space group 148, which a learned potential had relaxed. Their gap began at 3.85 Å. Once relaxed, they were pressed 1.2 Å closer and relaxed again, which led to the same energy, within 0.002 J/m².", "spins": "The calculation has no spin polarisation.", "k_mesh": [9, 9], "values": {"normal_stiffness_GPa_per_nm": 25.1, "breathing_mode_per_cm": 18.9, "breathing_mode_share_of_rigid_motion": 0.82, "shear_stiffness_GPa_per_nm": 11.7, "shear_modes_per_cm": [13.9, 13.9], "gap_between_outermost_nuclei_angstrom": 3.403, "nearest_atoms": "I–I", "nearest_distance_angstrom": 4.15, "work_of_separation_J_per_m2": 0.207, "rigid_pull_angstrom_and_J_per_m2": [[-0.36, 0.0335], [-0.18, 0.0071], [0.0, 0.0], [0.18, 0.0051], [0.36, 0.0173], [0.54, 0.0332], [0.72, 0.0505], [0.9, 0.0677], [1.08, 0.0839]], "one_layer_as_it_lies_in_the_joint": {"method": "HSE06 plus r²SCAN's spin–orbit shift", "band_gap_eV": 2.84}, "bilayer": {"method": "HSE06 plus r²SCAN's spin–orbit shift", "band_gap_eV": 2.68}}, "structure_before_relaxing": {"lattice_angstrom": [[7.3961, 0.0, 0.0], [-3.698, 6.4052, 0.0], [0.0, 0.0, 25.92]], "symbols": ["As", "I", "I", "I", "I", "I", "I", "As", "As", "I", "I", "I", "I", "I", "I", "As"], "positions_angstrom": [[0.0, 0.0, 9.178], [-1.026, 2.097, 7.657], [1.303, 6.208, 11.036], [-2.329, 4.43, 11.036], [2.395, 4.468, 7.657], [1.026, 2.173, 11.036], [-1.369, 6.246, 7.657], [0.0, 4.27, 9.514], [3.698, 2.135, 16.406], [2.672, 4.232, 14.884], [1.303, 1.938, 18.263], [5.067, 0.16, 18.263], [2.395, 0.198, 14.884], [4.724, 4.308, 18.263], [6.028, 1.975, 14.884], [0.0, 0.0, 16.742]], "layer": [0, 0, 0, 0, 0, 0, 0, 0, 1, 1, 1, 1, 1, 1, 1, 1]}, "structure": {"lattice_angstrom": [[7.1751, 0.0, 0.0], [-3.5876, 6.2138, 0.0], [0.0, 0.0, 25.92]], "symbols": ["As", "I", "I", "I", "I", "I", "I", "As", "As", "I", "I", "I", "I", "I", "I", "As"], "positions_angstrom": [[0.0, 0.0, 9.103], [-1.138, 2.007, 7.779], [1.183, 6.121, 11.259], [-2.305, 4.178, 11.259], [2.418, 4.224, 7.779], [1.122, 2.129, 11.259], [-1.28, 6.196, 7.779], [0.0, 4.143, 9.924], [3.588, 2.071, 15.996], [2.466, 4.085, 14.661], [1.169, 1.989, 18.141], [4.868, 0.018, 18.141], [2.404, 0.093, 14.661], [4.726, 4.206, 18.141], [5.893, 2.036, 14.661], [0.0, 0.0, 16.817]], "layer": [0, 0, 0, 0, 0, 0, 0, 0, 1, 1, 1, 1, 1, 1, 1, 1]}, "run_times": ["r²SCAN+rVV10 relaxation of the lattice in the DFT code, 2 runs (16 atoms): 484 to 1,108 s each on 16 vCPUs (Intel Xeon).", "r²SCAN+rVV10 relaxation, 3 runs (8 to 16 atoms): 20 to 157 s each on 16 vCPUs (AMD EPYC, Intel Xeon).", "r²SCAN+rVV10 single points, 7 runs (16 atoms): 55 to 774 s each on 16 vCPUs (AMD EPYC, Intel Xeon).", "r²SCAN+rVV10 band edges, 4 runs (8 to 16 atoms): 13 to 25 s each on 16 vCPUs (AMD EPYC, Intel Xeon).", "r²SCAN spin–orbit band edges (8 atoms): 278 s on 16 vCPUs (Intel Xeon).", "HSE06 band edges, 2 runs (8 to 16 atoms): 96 to 362 s each on 16 vCPUs (AMD EPYC).", "r²SCAN spin–orbit band edges (16 atoms): 62 s on 60 vCPUs (AMD EPYC)."]}